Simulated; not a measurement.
{"formula": "LiBr3", "space_group": "R-3m", "property": "electric field gradients and quadrupole couplings", "method": {"name": "r²SCAN+rVV10", "program": "dft", "known_error": "In our tests on 74 crystals, 83 quadrupole couplings of various elements lay typically 10% from the measured ones, and within 25% four times in five, though small ones can be far off."}, "notes": ["The gradients are for atoms at rest. Vzz is the tensor's principal value of largest size. A coupling is the size of eQVzz/h, for the isotope's tabulated quadrupole moment Q (Stone, IAEA, INDC(NDS)-0833, 2021). A site's number counts its element's sites in the structure's order.", "The remaining notes are on the crystal's structure and ground state.", "The gap of a halide in r²SCAN+rVV10 is typically 25 to 35% too narrow, by our tests."], "structure": {"cell": {"a": 4.036, "c": 23.472}, "sites": [["Li", "3a", 0, 0, 0], ["Br", "3b", 0, 0, 0.5], ["Br", "6c", 0, 0, 0.3915]], "relaxed_in": "r²SCAN+rVV10", "starting_structure": "a calculated one from the Open Quantum Materials Database"}, "values": {"sites": {"Li": {"Vzz_1e21_V_per_m2": -0.013, "asymmetry": 0.0, "isotope": "7Li", "quadrupole_coupling_size_MHz": 0.012, "highest_NQR_line_MHz": 0.006}, "Br1": {"Vzz_1e21_V_per_m2": 122, "asymmetry": 0.0, "Vzz_axis": "along c (towards a neighbouring Br)", "isotope": "79Br", "quadrupole_coupling_size_MHz": 913, "highest_NQR_line_MHz": 456}, "Br2": {"Vzz_1e21_V_per_m2": 45.2, "asymmetry": 0.0, "Vzz_axis": "along c (towards a neighbouring Br)", "isotope": "79Br", "quadrupole_coupling_size_MHz": 338, "highest_NQR_line_MHz": 169}}}, "ground_state": {"method": "r²SCAN+rVV10", "program": "dft", "energy_above_hull_meV_per_atom": 40, "magnetic_order": "none"}, "notes_on_the_results": {"notes": ["By Löwdin's projections, Br1's p orbital along the axis of Vzz holds 1.00 electrons, and the two across it 1.99 each on average; Br2's p orbital along the axis of Vzz holds 1.50 electrons, and the two across it 1.94 each on average. These counts move charge from anions to cations, so they compare only between sites with like neighbours, and to about 0.03 electron. In our tests such counts followed large changes of a gradient, but not always those of about 10%.", "The remaining notes are on the crystal's structure and ground state.", "An estimate puts this formula's other structure higher. It rests on a stored DFT result in the DFT code's r²SCAN, shifted by a fit to the scale of the DFT code's r²SCAN+rVV10. Only the shift depends on a structure that a learned potential relaxed."]}, "run_times": {"this_property": ["r²SCAN+rVV10 single point with electric field gradients (4 atoms, 392 k-points): 5 s on 4 vCPUs (Intel Xeon).", "r²SCAN+rVV10 single point (4 atoms, 392 k-points): 6 s on 4 vCPUs (Intel Xeon).", "Together these used 44 vCPU-seconds."]}}